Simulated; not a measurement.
{"formula": "Y4RhCu2Zn", "space_group": "R-3m", "property": "Bader charges", "method": {"name": "r²SCAN, with Bader's analysis of the density", "program": "our DFT code", "known_error": "In our tests on over 100 crystals, our DFT code's and VASP's mean charges of an element differed by 0.01 e in the median, and by about 0.3 e at most, in perchlorates, where our DFT code's match a calculation with all the electrons."}, "notes": ["A Bader charge is not an oxidation state: in a salt it's usually smaller, and in an alloy it also counts how the atoms share the space.", "Our own script averages the atoms' charges, and gives any maximum of the density on a bond between two like atoms of a non-metal or metalloid to those atoms.", "Electrons between the atoms, as in an electride, count as an atom's unless the density has a maximum there."], "values": {"mean_charges_e": {"Y": 1.53, "Rh": -2.15, "Cu": -1.31, "Zn": -1.34}, "mean_basin_volumes_Å3": {"Y": 16.3, "Rh": 29.8, "Cu": 23.7, "Zn": 25.6}}, "structure": {"cell": {"a": 4.919, "c": 24.055}, "sites": [["Y", "6c", 0, 0, 0.1212], ["Y", "6c", 0, 0, 0.3718], ["Rh", "3a", 0, 0, 0], ["Cu", "6c", 0, 0, 0.2453], ["Zn", "3b", 0, 0, 0.5]], "relaxed_in": "r²SCAN", "starting_structure": "a calculated one from the Alexandria database"}, "ground_state": {"method": "r²SCAN", "program": "our DFT code", "energy_above_hull_meV_per_atom": 13, "magnetic_order": "none"}, "run_times": {"this_property": ["Our DFT code, r²SCAN single point with Bader charges (8 atoms, 500 k-points): 18 s on 4 vCPUs (AMD EPYC)."]}}